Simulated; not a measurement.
{"material": "amorphous SiO₂/largely crystalline HfO₂ with an oxide layer of 75% Sn and 25% Tm", "family": "dipole layers between amorphous silica and largely crystalline hafnia", "design": {"dopant": "Sn", "codopant": "Tm", "share": 25}, "added_cations_1e14_per_cm2": {"Sn": 5.44, "Tm": 1.81}, "method": "Learned potentials made this structure. NEP89 quenched the two films, and PET-MAD relaxed them, and then, with every mass set to 25 u, melted the middle of the stack at 5000 K, held it at 3200 K for 4.5 ps, cooled it to 1400 K in 9 ps and then to 100 K, and relaxed it. r²SCAN in our DFT code at 500 eV (PAW, Γ point, dipole correction) then relaxed it for up to 12 steps, towards 0.12 eV/Å. Atoms tagged 0 stayed where the potentials put them, and those tagged 2 moved as one body. The undoped stacks' and crystalline oxides' values were calculated beforehand in our DFT code, with the same PAW files. A threshold shift is the vacuum step of a blank, which is the same stack with a layer of HfO₂, less this stack's. The learned potential is poor for open 4f shells, so it melted Lu in place of Tm, and only the DFT relaxation tells the two apart. There Tm is trivalent, with its 4f electrons held in the core, so their levels are left out of the gap.", "check_against_measurements": "This method missed its check: for six elements, differences between mean shifts were 0.32 V off, where 0.25 was allowed and predicting no change gives 0.44. That supports a large change's direction, and not its size. The other quantities are unchecked. No measured shift was compared for Sn. No measured shift was compared for Tm.", "limits": "There is no silicon channel, gate metal or fixed charge, and the layer was put at the interface by hand. The potentials have no explicit long-range electrostatics. PET-MAD's energies favour large dipoles more than r²SCAN's do, so it probably exaggerates differences between layers. The slab's free faces can set its gap. The melt's height is fixed by an assumed volume for each oxide, which the added thickness mostly repeats.", "note": "This is one small glass. Its step scatters from glass to glass by 0.6 to 1.2 V, depending on the layer, so only the mean of many is a prediction. A state's shares are as our DFT code divides it among the atoms, and another division would give other shares.", "caution": "Some of these results are doubtful; see the notes after them.", "zero_of_the_shifts": "The blank only adds HfO₂ to HfO₂, which should shift nothing, yet its vacuum step lies 0.26 ± 0.05 V from that of the stack with no layer, for an unknown cause. So the zero of these shifts is unsure by about that much, and those from the blank were mostly more negative than the measured ones. This layer's mean shift is negative from the blank and positive from the stack with no layer, so the calculation doesn't show which way it moves a threshold.", "threshold_shift_of_all_cells_V": {"mean": -0.07, "standard_error": 0.075, "cells": 117, "mean_from_the_stack_with_no_layer": 0.19}, "r2SCAN": {"vacuum_step_hafnia_less_silica_eV": -0.735, "slab_gap_eV": 2.31, "highest_filled_state_shares": {"O": 0.95, "Si": 0.0, "Hf": 0.05, "Sn": 0.0, "Tm": 0.0}, "lowest_empty_state_shares": {"O": 0.58, "Si": 0.04, "Hf": 0.02, "Sn": 0.35, "Tm": 0.01}, "threshold_shift_V": -1.192, "largest_force_left_eV_per_angstrom": 0.061, "dopants": {"Sn": {"effective_coordination_number": 4.31, "oxygen_bond_angstrom": 1.976, "share_of_its_oxygens_on_Si": 0.43, "share_of_its_oxygens_on_Hf": 0.43}, "Tm": {"effective_coordination_number": 5.14, "oxygen_bond_angstrom": 2.218, "share_of_its_oxygens_on_Si": 0.45, "share_of_its_oxygens_on_Hf": 0.45}}, "Si_O_Si_bridges": 41, "oxygens_on_one_Si": 14, "O_O_bonds": 0}, "structure_from_the_learned_potentials": {"cell_angstrom": [10.5, 10.5, 29.0], "elements": "O O O O Si O O Si Si Si O O Si O O O O Si Si O O O O O Si Si O Si O O O O O Si Si Si O Si Si Si Si O O O O O O Si O O O O O O O O O O Si Si Si O O Si O O Si O O O Si O O O O O Hf O O Hf O O O O Hf O O O O O O O Hf O Hf O Hf O O Hf O O Hf Hf Hf Hf O Hf Hf O O Hf O O Hf O O O O O O Hf Hf O Hf O O O O O Hf Hf Hf O O Hf O Hf O O Hf O O O Sn O O O O Sn O O O O Sn O Sn Sn O Tm O O O Tm O Sn O", "tags": "10110100000110001001000101100101011111111000110110010101111011101001000121111222212212211111221112221112111221121212212121112112121222221221122211111111111111111111111", "positions_angstrom": [[3.451, 4.007, 12.174], [8.428, 9.501, 7.332], [1.383, 2.547, 9.39], [0.334, 5.884, 15.761], [6.46, 1.243, 5.856], [8.806, 4.997, 13.061], [7.334, 5.438, 5.573], [0.918, 10.482, 6.37], [5.293, 10.36, 8.1], [8.407, 6.592, 6.031], [3.147, 2.494, 5.939], [5.636, 1.424, 11.897], [8.524, 3.401, 12.901], [2.041, 4.934, 5.909], [6.105, 4.55, 7.822], [6.341, 0.931, 7.448], [5.252, 0.026, 9.702], [0.314, 2.493, 8.183], [7.405, 8.448, 8.028], [2.311, 6.3, 10.164], [0.814, 1.424, 7.092], [8.409, 8.034, 5.201], [5.873, 8.886, 7.639], [4.883, 5.036, 10.2], [0.693, 5.272, 6.777], [6.366, 7.789, 10.571], [6.196, 8.654, 11.921], [3.574, 0.929, 5.984], [9.287, 2.164, 8.576], [4.788, 2.633, 9.509], [3.861, 0.274, 7.46], [4.974, 7.622, 9.76], [2.281, 0.068, 5.472], [1.283, 9.25, 9.191], [3.48, 7.409, 10.396], [1.542, 4.947, 15.046], [7.207, 3.12, 13.901], [0.835, 6.487, 9.541], [8.619, 1.874, 10.123], [6.066, 4.372, 14.22], [1.612, 1.495, 10.609], [7.872, 6.982, 7.523], [10.147, 10.115, 5.421], [5.003, 0.852, 5.186], [7.092, 6.379, 10.897], [0.308, 8.031, 9.668], [0.218, 3.897, 7.442], [5.624, 1.508, 10.253], [1.777, 1.771, 14.132], [9.927, 5.966, 6.006], [1.153, 6.205, 8.004], [3.953, 6.79, 11.867], [7.592, 0.254, 5.195], [2.76, 8.763, 9.76], [3.555, 4.084, 7.95], [7.094, 1.837, 9.742], [5.723, 5.085, 12.822], [4.722, 3.512, 14.637], [0.68, 2.636, 13.346], [6.264, 4.364, 6.191], [4.421, 5.197, 11.788], [0.947, 0.106, 10.011], [8.591, 3.077, 11.315], [4.898, 4.13, 8.863], [8.939, 0.498, 10.948], [6.743, 2.852, 5.741], [3.355, 4.049, 6.324], [10.221, 5.555, 10.254], [0.94, 9.397, 7.574], [4.732, 4.597, 5.635], [8.635, 9.6, 5.723], [7.467, 8.553, 9.634], [4.587, 9.599, 21.999], [8.256, 9.49, 17.926], [2.599, 9.075, 15.212], [3.286, 4.393, 20.24], [7.238, 6.162, 19.707], [7.356, 0.852, 23.758], [2.058, 9.597, 21.793], [0.816, 2.599, 23.381], [7.355, 7.855, 23.77], [5.69, 8.688, 15.904], [7.355, 4.348, 23.765], [4.912, 4.353, 23.807], [6.986, 9.585, 19.737], [4.912, 7.847, 23.81], [4.591, 2.601, 21.994], [3.09, 9.283, 17.761], [7.747, 10.097, 13.757], [6.174, 7.794, 19.364], [0.7, 2.211, 11.787], [5.951, 2.879, 16.896], [6.06, 2.6, 23.387], [9.834, 9.598, 22.002], [1.969, 7.438, 16.24], [0.983, 4.195, 13.712], [7.908, 2.293, 16.132], [4.914, 0.851, 23.81], [7.307, 6.108, 21.81], [6.059, 9.599, 23.391], [8.514, 0.531, 20.166], [2.852, 6.442, 17.67], [9.499, 0.827, 18.506], [0.81, 6.1, 23.383], [2.22, 2.778, 19.652], [9.87, 8.091, 18.484], [5.877, 0.658, 19.302], [3.472, 7.849, 22.278], [6.055, 6.1, 23.391], [8.805, 6.237, 17.954], [8.528, 7.739, 15.268], [8.72, 7.851, 22.292], [1.029, 4.664, 19.079], [7.305, 9.601, 21.806], [2.44, 6.147, 19.558], [4.589, 6.101, 21.991], [10.168, 4.353, 23.812], [0.364, 9.958, 18.949], [2.109, 7.852, 23.757], [2.85, 0.861, 20.07], [9.836, 6.103, 21.998], [9.716, 4.116, 18.525], [2.272, 9.449, 19.566], [0.305, 2.318, 18.87], [3.475, 4.35, 22.275], [0.156, 10.162, 13.742], [8.625, 7.897, 20.144], [2.062, 2.602, 21.793], [6.133, 4.576, 19.366], [2.109, 4.346, 23.75], [4.136, 9.893, 16.132], [3.477, 0.85, 22.276], [8.723, 4.351, 22.29], [10.169, 0.851, 23.81], [9.838, 2.603, 21.998], [0.814, 9.597, 23.382], [8.736, 4.601, 20.112], [8.726, 0.85, 22.287], [2.109, 0.847, 23.746], [4.528, 0.299, 14.143], [5.985, 2.649, 18.894], [2.059, 6.106, 21.797], [10.166, 7.848, 23.814], [7.311, 2.605, 21.804], [3.895, 2.983, 16.418], [3.18, 1.158, 16.276], [6.844, 0.628, 16.056], [0.963, 7.565, 19.463], [2.136, 3.872, 16.122], [9.308, 9.809, 12.472], [9.568, 1.058, 16.417], [3.88, 2.801, 18.414], [9.52, 7.913, 12.243], [2.567, 6.158, 14.797], [8.725, 5.887, 15.851], [9.084, 4.016, 16.474], [8.912, 6.248, 11.522], [7.545, 9.299, 15.902], [8.085, 2.45, 18.221], [1.018, 0.135, 15.483], [6.827, 5.258, 15.325], [3.385, 7.872, 20.205], [3.034, 1.204, 11.224], [3.668, 2.11, 12.994], [0.315, 8.502, 16.713], [5.932, 10.23, 12.977], [9.576, 2.472, 13.747]]}, "structure_after_r2SCAN": {"cell_angstrom": [10.5, 10.5, 29.0], "elements": "O O O O Si O O Si Si Si O O Si O O O O Si Si O O O O O Si Si O Si O O O O O Si Si Si O Si Si Si Si O O O O O O Si O O O O O O O O O O Si Si Si O O Si O O Si O O O Si O O O O O Hf O O Hf O O O O Hf O O O O O O O Hf O Hf O Hf O O Hf O O Hf Hf Hf Hf O Hf Hf O O Hf O O Hf O O O O O O Hf Hf O Hf O O O O O Hf Hf Hf O O Hf O Hf O O Hf O O O Sn O O O O Sn O O O O Sn O Sn Sn O Tm O O O Tm O Sn O", "tags": "10110100000110001001000101100101011111111000110110010101111011101001000121111222212212211111221112221112111221121212212121112112121222221221122211111111111111111111111", "positions_angstrom": [[3.523, 4.036, 12.143], [8.428, 9.501, 7.332], [1.41, 2.526, 9.363], [0.464, 6.017, 15.473], [6.46, 1.243, 5.856], [8.886, 5.107, 13.014], [7.334, 5.438, 5.573], [0.918, 10.482, 6.37], [5.293, 10.36, 8.1], [8.407, 6.592, 6.031], [3.147, 2.494, 5.939], [5.732, 1.486, 11.852], [8.57, 3.519, 12.836], [2.041, 4.934, 5.909], [6.105, 4.55, 7.822], [6.341, 0.931, 7.448], [5.289, 0.058, 9.699], [0.314, 2.493, 8.183], [7.405, 8.448, 8.028], [2.402, 6.311, 10.094], [0.814, 1.424, 7.092], [8.409, 8.034, 5.201], [5.873, 8.886, 7.639], [4.914, 5.08, 10.16], [0.693, 5.272, 6.777], [6.438, 7.802, 10.562], [6.288, 8.606, 11.948], [3.574, 0.929, 5.984], [9.287, 2.164, 8.576], [4.758, 2.646, 9.506], [3.861, 0.274, 7.46], [5.041, 7.662, 9.757], [2.281, 0.068, 5.472], [1.317, 9.247, 9.182], [3.541, 7.438, 10.359], [1.642, 5.018, 14.798], [7.27, 3.284, 13.85], [0.904, 6.483, 9.543], [8.611, 1.932, 10.103], [6.158, 4.571, 14.128], [1.643, 1.492, 10.595], [7.872, 6.982, 7.523], [10.147, 10.115, 5.421], [5.003, 0.852, 5.186], [7.189, 6.384, 10.79], [0.365, 8.022, 9.675], [0.218, 3.897, 7.442], [5.654, 1.554, 10.222], [1.797, 1.859, 14.043], [9.927, 5.966, 6.006], [1.153, 6.205, 8.004], [3.973, 6.836, 11.836], [7.592, 0.254, 5.195], [2.811, 8.783, 9.718], [3.555, 4.084, 7.95], [7.095, 1.944, 9.682], [5.813, 5.194, 12.694], [4.817, 3.725, 14.531], [0.694, 2.68, 13.246], [6.264, 4.364, 6.191], [4.457, 5.246, 11.746], [0.974, 0.082, 10.039], [8.608, 3.159, 11.265], [4.898, 4.13, 8.863], [8.894, 0.543, 10.907], [6.743, 2.852, 5.741], [3.355, 4.049, 6.324], [10.314, 5.549, 10.28], [0.94, 9.397, 7.574], [4.732, 4.597, 5.635], [8.635, 9.6, 5.723], [7.509, 8.602, 9.623], [4.797, 9.881, 21.78], [8.48, 9.722, 17.735], [2.851, 9.21, 15.141], [3.462, 4.687, 20.012], [7.451, 6.434, 19.488], [7.566, 1.135, 23.54], [2.268, 9.879, 21.574], [1.026, 2.881, 23.162], [7.566, 8.137, 23.551], [5.923, 8.819, 15.74], [7.566, 4.63, 23.546], [5.123, 4.635, 23.588], [7.211, 9.83, 19.537], [5.122, 8.129, 23.591], [4.802, 2.883, 21.775], [3.462, 9.732, 17.707], [7.928, 10.244, 13.63], [6.389, 8.057, 19.13], [0.644, 2.162, 11.719], [6.14, 3.103, 16.71], [6.271, 2.882, 23.168], [10.044, 9.881, 21.783], [2.115, 7.504, 15.876], [1.012, 4.25, 13.51], [8.069, 2.459, 15.929], [5.124, 1.134, 23.591], [7.517, 6.39, 21.591], [6.27, 9.881, 23.172], [8.764, 0.768, 19.958], [2.98, 6.739, 17.418], [9.714, 1.094, 18.304], [1.021, 6.382, 23.164], [2.393, 3.06, 19.469], [10.097, 8.33, 18.265], [6.127, 0.921, 19.124], [3.683, 8.131, 22.06], [6.266, 6.382, 23.172], [9.004, 6.479, 17.725], [8.725, 7.945, 15.095], [8.93, 8.133, 22.073], [1.203, 4.961, 18.832], [7.516, 9.883, 21.587], [2.611, 6.438, 19.345], [4.8, 6.384, 21.772], [10.378, 4.635, 23.593], [0.628, 10.23, 18.565], [2.319, 8.135, 23.538], [3.028, 1.161, 19.894], [10.046, 6.385, 21.779], [9.899, 4.376, 18.299], [2.476, 9.741, 19.385], [0.501, 2.592, 18.661], [3.686, 4.633, 22.056], [0.363, 10.178, 13.65], [8.84, 8.162, 19.921], [2.273, 2.884, 21.574], [6.366, 4.838, 19.149], [2.319, 4.628, 23.531], [4.414, 10.085, 16.012], [3.688, 1.132, 22.057], [8.934, 4.634, 22.071], [10.379, 1.133, 23.591], [10.049, 2.885, 21.779], [1.024, 9.879, 23.164], [8.961, 4.867, 19.894], [8.936, 1.133, 22.068], [2.319, 1.13, 23.528], [4.691, 0.327, 13.984], [6.219, 2.905, 18.707], [2.27, 6.388, 21.578], [10.377, 8.13, 23.595], [7.521, 2.887, 21.585], [4.049, 3.197, 16.292], [3.434, 1.371, 15.975], [6.951, 0.804, 15.898], [1.147, 7.873, 19.328], [2.246, 4.005, 15.926], [9.5, 9.899, 12.384], [9.713, 1.208, 16.212], [4.078, 3.027, 18.254], [9.596, 7.987, 12.198], [2.703, 6.178, 14.473], [8.852, 6.086, 15.63], [9.193, 4.218, 16.248], [8.991, 6.337, 11.464], [7.747, 9.499, 15.759], [8.278, 2.673, 18.021], [1.205, 0.208, 15.424], [6.93, 5.529, 15.152], [3.587, 8.132, 19.983], [3.054, 1.253, 11.249], [3.752, 2.143, 13.029], [0.541, 8.629, 16.477], [6.113, 10.279, 12.86], [9.594, 2.561, 13.691]]}, "notes_on_the_results": {"known_limit": "Where our DFT code holds a lanthanide's 4f shell in the core, it uses pslibrary's PAW files with an added f projector. That projector was set by agreement with VASP, so a repeat in VASP isn't wholly independent. "}, "run_times": ["melt and quench of 2 cells with the learned potential PET-MAD, 64 runs (167 atoms): 2,134 to 5,450 s each on 4 vCPUs (AMD EPYC, Intel Xeon).", "r²SCAN relaxation in our DFT code, 127 runs (167 atoms): 148 to 1,973 s each on 16 vCPUs (AMD EPYC, Intel Xeon).", "HSE06 single point in our DFT code, 4 runs (167 atoms): 492 to 807 s each on 16 vCPUs (AMD EPYC)."]}